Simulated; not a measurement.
{"formula": "SrSnO3", "space_group": "Imma", "property": "Raman spectrum", "method": {"name": "harmonic modes at Γ, from force constants, Born charges and Raman tensors by perturbation theory in r²SCAN, with Placzek's formula for a powder's areas at 532 nm and 300 K, off resonance", "program": "The DFT code, with our own scripts for the modes, their symmetries and their areas", "known_error": "In our tests on 40 insulators, half of 110 measured Raman lines were met within 1.4%, and nine in ten within 7%; the line of largest area was the one that is measured strongest in 8 of 10 crystals (whose spectra we took from memory), and no efficiency was set against a measured one."}, "notes": ["Strongest means of largest area. Widths aren't calculated, and a narrow line may stand taller.", "Wavevectors q are in the reciprocal axes of the conventional cell.", "The values leave out spin–orbit coupling.", "The remaining notes are on the crystal's structure and ground state.", "The gap in r²SCAN is typically 20 to 30% too narrow, by our tests."], "caution": "Some of these results are doubtful; see the notes after them.", "values": {"lines_allowed_by_symmetry": 12, "strongest_line_cm-1": 237, "strongest_line_percent_of_area": 52, "strongest_line_efficiency_1e-9_per_cm_per_sr": 73, "total_efficiency_1e-9_per_cm_per_sr": 140, "lines": [{"frequency_cm-1": 73, "symmetry": "B1g", "area_percent_of_strongest": 45, "kinetic_energy_and_motion": "O 100%"}, {"frequency_cm-1": 139, "symmetry": "B3g", "area_percent_of_strongest": 3, "kinetic_energy_and_motion": "Sr 100%"}, {"frequency_cm-1": 143, "symmetry": "B2g", "area_percent_of_strongest": 7, "kinetic_energy_and_motion": "Sr 67%, O 33%"}, {"frequency_cm-1": 152, "symmetry": "Ag", "area_percent_of_strongest": 18, "kinetic_energy_and_motion": "Sr 94%"}, {"frequency_cm-1": 237, "symmetry": "Ag", "area_percent_of_strongest": 100, "kinetic_energy_and_motion": "O 94%"}, {"frequency_cm-1": 376, "symmetry": "B3g", "area_percent_of_strongest": 6, "kinetic_energy_and_motion": "O 100%"}, {"frequency_cm-1": 411, "symmetry": "Ag", "area_percent_of_strongest": 6, "kinetic_energy_and_motion": "O 100%"}, {"frequency_cm-1": 512, "symmetry": "B3g", "area_percent_of_strongest": 5, "kinetic_energy_and_motion": "O 100%; stretches Sn–O"}, {"frequency_cm-1": 764, "symmetry": "B3g", "area_percent_of_strongest": "<1", "kinetic_energy_and_motion": "O 100%; stretches Sn–O"}], "other_lines_cm-1": [81, 365, 513], "optical_modes_by_where_symmetry_allows_them": {"Raman": "3Ag + 2B1g + 3B2g + 4B3g", "infrared": "5B1u + 4B2u + 4B3u", "neither Raman nor infrared": "2Au"}, "mean_electronic_permittivity": 3.97}, "structure": {"cell": {"a": 5.717, "b": 8.05, "c": 5.763}, "sites": [["Sr", "4e", 0, 0.25, 0.4927], ["Sn", "4a", 0, 0, 0], ["O", "4e", 0, 0.25, 0.9267], ["O", "8g", 0.25, 0.0402, 0.25]], "relaxed_in": "r²SCAN", "starting_structure": "a calculated one from the Materials Project"}, "ground_state": {"method": "r²SCAN", "program": "dft", "energy_above_hull_meV_per_atom": 0, "magnetic_order": "none"}, "notes_on_the_results": {"notes": ["Of the 12 lines, 9 are described in full. What is described has about 99% of the area, and takes in the 8 strongest.", "With a least direct gap of only 2.61 eV in r²SCAN, the Raman strengths are rough, and in our test a gap of 1.2 eV gave ZnO the wrong strongest line. They grow fast as a gap narrows, so any error in the gap shows in them, and a laser of 2.33 eV that is near the real gap, or above it, gives other strengths, by resonance.", "Its harmonic spectrum, by frozen waves, has a mode of 69i cm⁻¹ at the zone-boundary point q = (0, 0, 1), so the crystal may distort at 0 K, and all of this is for the undistorted structure."]}, "run_times": {"this_property": ["r²SCAN DFPT Γ-point phonons, permittivity and Born charges with their ground state (10 atoms, 5×5×5 k-mesh, 6×6×6 k-mesh for the field's response in a reduced basis): 6.0 min on 16 vCPUs (AMD EPYC).", "r²SCAN DFPT Raman tensors and χ⁽²⁾ with their ground state (10 atoms, 4×4×4 k-mesh, 6×6×6 k-mesh for the field's response in a reduced basis): 4.6 min on 16 vCPUs (AMD EPYC).", "Together these used 2.8 vCPU-hours."]}}